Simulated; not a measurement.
{"formula": "Sr2TmSbO6", "space_group": "P2_1/c", "property": "surface energy and band edges", "of": {"face": "(1 0 -1)", "termination": "O, with O at 0.16 Å and O at 0.93 Å beneath it as cut"}, "method": {"name": "r²SCAN on a slab, with HSE06 for the band edges that are marked so", "program": "our DFT code", "known_error": "In our tests on ten faces, ionisation energies were on average 0.4 eV off in HSE06 and 0.8 in r²SCAN, and up to 1.1 and 1.7 too low (MgO), and seven faces' affinities 0.3 and 0.4 eV off on average, and up to 0.9 and 1.2; the surface energy is untested."}, "notes": ["The band edges are the crystal's own, and leave out the face's states in the gap.", "The cut breaks 12.6 Sr–O (2.54 to 2.80 Å), 4.2 Sb–O (1.99 Å) and 4.2 Tm–O (2.19 Å) bonds per nm², besides 4.2 Sr–O (3.27 Å) contacts, for the two new faces together.", "The band edges leave out the 4f levels of Tm, which may really lie in the gap and set the ionisation energy or the affinity.", "The slab is bare and stoichiometric. A learned potential (PET-OMat) chose its cut and starting positions, from which r²SCAN relaxed it, with its middle held. A reconstruction may have been missed.", "The values leave out spin–orbit coupling.", "The remaining notes are on the crystal's structure and ground state.", "Tm is calculated as trivalent, with its 4f electrons held in the core, so their moment and levels are left out. Its PAW file is pslibrary's, regenerated with an added f projector that was set by agreement with VASP.", "Tm's empty 4f level may really lie below the conduction band, and narrow the gap.", "The gap in r²SCAN is usually too narrow, unless a real 4f level lies inside it.", "The ground state's values with spin–orbit coupling are our DFT code's without it, plus the changes that VASP finds in r²SCAN, since our DFT code can't add it with our PAW files that hold 4f electrons in the core."], "caution": "The crystal's structure or ground state is in some doubt; see the notes after the results.", "structure": {"cell": {"a": 5.784, "b": 5.813, "c": 10.011, "beta": 125.12}, "sites": [["Sr", "4e", 0.2569, 0.0285, 0.7505], ["Tm", "2a", 0, 0, 0], ["Sb", "2d", 0.5, 0, 0.5], ["O", "4e", 0.1926, 0.016, 0.2626], ["O", "4e", 0.2664, 0.7059, 0.0363], ["O", "4e", 0.3343, 0.2286, 0.0377]], "relaxed_in": "r²SCAN", "starting_structure": "a calculated one from the Open Quantum Materials Database", "slab": {"atoms": 60, "thickness_A": 17.4, "surface_cell": {"a": 5.81, "b": 8.19, "gamma": 90.0}}}, "values": {"surface_energy_J_per_m2": 1.45, "ionisation_energy_eV": 6.48, "electron_affinity_eV": 1.78, "ionisation_energy_hse06_eV": 7.21, "electron_affinity_hse06_eV": 1.52, "gap_at_face_eV": 2.71, "filled_surface_states_above_valence_top_eV": 0.66, "empty_surface_states_below_conduction_bottom_eV": 1.32, "tensile_surface_stress_averaged_over_directions_N_per_m": 1.2, "outer_atoms_move_out_from_slab_middle_A": {"O": -0.36}}, "ground_state": {"method": "r²SCAN", "program": "our DFT code", "energy_above_hull_meV_per_atom": 0, "magnetic_order_without_4f_moments": "none"}, "notes_on_the_results": {"notes": ["The remaining notes are on the crystal's structure and ground state.", "Learned potentials relaxed some other structures of this formula and put them higher, and DFT didn't calculate them, so one may still be lower."]}, "run_times": {"this_property": ["The learned potential PET-OMat, first guess at the structure, which DFT may not use (20 atoms): 9 s on 4 vCPUs (Intel Xeon).", "The learned potential PET-OMat, screening and relaxations of candidate slabs, 3 runs (at most 128 atoms): from 97 s (1 face) to 8.9 min (14 faces) on 16 vCPUs (AMD EPYC), summing to 12 min.", "Our DFT code, r²SCAN single point, 8 runs (cell with vacuum): from 22 s (40 atoms, 9 k-points) to 54 s (60 atoms, 12 k-points) on 16 vCPUs, summing to 4.9 min.", "Our DFT code, r²SCAN single point, 5 runs: from 23 s (20 atoms, 48 k-points) to 78 s (40 atoms, 6 k-points, cell with vacuum) on 4 vCPUs (Intel Xeon), summing to 4.0 min.", "Our DFT code, r²SCAN relaxation in a fixed cell, 6 runs (cell with vacuum): from 27 s (40 atoms, 6 k-points, 7 steps) to 78 s (60 atoms, 9 k-points, 6 steps) on 16 vCPUs (Intel Xeon), summing to 4.6 min.", "Our DFT code, r²SCAN single point with band energies, 3 runs (60 atoms, cell with vacuum): from 3.2 min (12 k-points, bands at 29 k-points) to 6.6 min (16 k-points, bands at 38 k-points) on 16 vCPUs (Intel Xeon), summing to 14 min.", "Our DFT code, r²SCAN single point with band energies, 2 runs (20 atoms, 24 k-points, bands at 1 k-point): 16 to 17 s each on 4 vCPUs (Intel Xeon).", "Our DFT code, HSE06 single point with band energies (20 atoms, 24 k-points, bands at 3 k-points): 73 s on 16 vCPUs (Intel Xeon).", "Our DFT code, HSE06 single point, 3 runs (40 atoms, cell with vacuum): from 11 min to 15 min (both of those: 6 k-points) on 16 vCPUs (Intel Xeon), summing to 38 min.", "Together these used 20 vCPU-hours.", "These runs were for 3 cuts of its faces together."]}}